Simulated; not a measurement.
{"formula": "Pd10Au11Sn3", "space_group": "P4mm", "property": "orbital make-up of the electronic states", "method": {"name": "r²SCAN, with Löwdin's projections of the states", "program": "our DFT code", "known_error": "In our tests on 61 crystals, our DFT code and VASP agreed within 0.05 eV on a centre and 1 point on a share nine times in ten, but another choice of orbitals often changes a share by 10 to 60% of itself, and typically moves a centre by 0.1 eV, or by 0.3 for an early metal's d and 0.7 for a metal's p."}, "notes": ["Our DFT code projects the states on free atoms' orbitals, made orthogonal by Löwdin's method, and our own script averages over energy, so counts and shares are approximate.", "A shell's centre is the mean energy of the middle 80% of its filled states, over all its element's atoms, and its marks are the means around their 10% and 90% points. Its count includes its share of the bonds, so a formally empty shell has one too.", "Energies are from the Fermi level, and states are counted down to −12 eV, or −17 for Sn 5s and Sn 5p. A shell may have gaps between its marks, so its centre is a mean and needn't be a level. Weight in a distant band can pull a mark far out, and the centre too.", "Densities of states are of both spins, and are converged to about 5%, except beside narrow peaks and in dips. Those at the Fermi level are averaged over about 0.1 eV, so beside a steep edge they take in its tail.", "The rest of the states lies in shells that aren't named, such as most elements' outer s, or in no orbital, as between the atoms. Most metals' empty p shells aren't projected on, so their neighbours' counts and shares take in part of that weight.", "These states are calculated without spin–orbit coupling, which would split Au 5d and Sn 5p."], "values": {"filled_shells": {"Pd 4d": {"electrons_per_atom": 9.4, "centre_eV": -2.68, "lower_mark_eV": -4.7, "upper_mark_eV": -0.9}, "Au 5d": {"electrons_per_atom": 9.8, "centre_eV": -4.28, "lower_mark_eV": -6.3, "upper_mark_eV": -2.2}, "Sn 5s": {"electrons_per_atom": 1.4, "centre_eV": -7.69, "lower_mark_eV": -9.6, "upper_mark_eV": -1.1}, "Sn 5p": {"electrons_per_atom": 2.4, "centre_eV": -4.29, "lower_mark_eV": -6.2, "upper_mark_eV": -1.3}}, "states_at_the_fermi_level_per_eV_per_atom": 0.21, "mean_states_per_eV_per_atom_in_ranges_from_the_fermi_level": {"−1.5 to 0 eV": 0.8, "−0.3 to 0 eV": 0.37, "0 to 0.3 eV": 0.23, "0 to 1.5 eV": 0.31}, "shares_at_the_fermi_level_percent": {"Pd 4d": 35, "Au 5d": 14, "Sn 5p": 13, "Sn 5s": 4, "the rest": 34}, "states_at_the_fermi_level_per_eV_per_atom_of_its_element": {"Pd 4d": 0.18, "Au 5d": 0.065, "Sn 5s": 0.066, "Sn 5p": 0.22}}, "structure": {"cell": {"a": 4.041, "c": 24.557}, "sites": [["Pd", "1a", 0, 0, 0], ["Pd", "1a", 0, 0, 0.1608], ["Pd", "1a", 0, 0, 0.3216], ["Pd", "1a", 0, 0, 0.4853], ["Pd", "2c", 0.5, 0, 0.0807], ["Pd", "2c", 0.5, 0, 0.2402], ["Pd", "2c", 0.5, 0, 0.4015], ["Au", "1a", 0, 0, 0.6558], ["Au", "1a", 0, 0, 0.8305], ["Au", "1b", 0.5, 0.5, 0.0012], ["Au", "1b", 0.5, 0.5, 0.6591], ["Au", "1b", 0.5, 0.5, 0.8318], ["Au", "2c", 0.5, 0, 0.5699], ["Au", "2c", 0.5, 0, 0.7443], ["Au", "2c", 0.5, 0, 0.9176], ["Sn", "1b", 0.5, 0.5, 0.1571], ["Sn", "1b", 0.5, 0.5, 0.3184], ["Sn", "1b", 0.5, 0.5, 0.4779]], "relaxed_in": "r²SCAN", "starting_structure": "a calculated one from the Open Quantum Materials Database"}, "ground_state": {"method": "r²SCAN", "program": "our DFT code", "energy_above_hull_meV_per_atom": 27, "magnetic_order": "none"}, "notes_on_the_results": {"notes": ["Within 1.5 eV of the Fermi level the density of states, per eV and atom and averaged over about 0.1 eV, is highest (1.30) at the lower end of that range. Within 1.5 eV of the Fermi level it is lowest (0.21) at +0.10 eV."]}, "run_times": {"this_property": ["Our DFT code, r²SCAN single point with density of states (24 atoms, 243 k-points, 768-point k-mesh for the density of states): 3.5 min on 16 vCPUs (Intel Xeon)."]}}